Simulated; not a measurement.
{"formula": "Cu2CdGeTe2S2", "space_group": "Fmm2", "property": "band gap", "method": {"name": "HSE06, without phonons or spin–orbit coupling, but for the values that name the coupling", "program": "dft", "known_error": "In our tests on 80 compounds of Cu or Ag, HSE06 missed the measured gap by 0.35 eV on average, and was usually too narrow."}, "notes": ["The change that spin–orbit coupling makes to the gap is from HSE06 made self-consistent with it."], "values": {"band_gap_eV": 0.77, "gap_type": "direct", "valence_top_at": "Γ", "conduction_bottom_at": "Γ", "least_direct_gap_eV": 0.77, "band_gap_with_spin_orbit_eV": 0.69, "least_direct_gap_with_spin_orbit_eV": 0.69}, "structure": {"cell": {"a": 8.24, "b": 8.286, "c": 11.227}, "sites": [["Cu", "8b", 0.25, 0.25, 0], ["Cd", "4a", 0, 0, 0.2054], ["Ge", "4a", 0, 0, 0.716], ["Te", "8c", 0, 0.2394, 0.8628], ["S", "8d", 0.2224, 0, 0.5915]], "relaxed_in": "r²SCAN", "starting_structure": "a calculated one from the Open Quantum Materials Database"}, "ground_state": {"method": "r²SCAN", "program": "dft", "energy_above_hull_meV_per_atom": 64, "band_gap_eV": 0.23, "band_gap_with_spin_orbit_eV": 0.19, "magnetic_order": "none"}, "notes_on_the_results": {"notes": ["The coupling changes the ground state's gap, and its direct gaps on average, by so little that the bands are taken not to be inverted by it."]}, "run_times": {"this_property": ["HSE06 single point with band energies, 2 runs (8 atoms, 75 k-points): 31 s (bands at 2 k-points) and 38 s (bands at 4 k-points) on 16 vCPUs (AMD EPYC).", "HSE06 single point (8 atoms, 75 k-points): 59 s on 16 vCPUs (AMD EPYC).", "HSE06+SOC single point with band energies, 4 runs (8 atoms, 75 k-points): from 3.1 min to 3.4 min (both of those: bands at 10 k-points) on 32 vCPUs (AMD EPYC), summing to 13 min.", "Together these used 7.4 vCPU-hours."]}}